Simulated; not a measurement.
{"title": "Selective deposition: HfCl₄ [hafnium tetrachloride] on a layer of the inhibitor AcOH [acetic acid] on bare Pt(111)", "layer": {"each_molecule_binds_by": "AcOH → C₂H₃O₂* + ½ H₂", "molecules_in_the_full_cell": 12, "molecules_per_nm2": 7.2, "note": "The layer is taken as given here, whether or not it would form and last at a process's temperature."}, "notation": "A star marks what is bound to the surface, and an inhibitor's group is written as its formula in square brackets.", "series": [{"series": "Selective deposition: HfCl₄ [hafnium tetrachloride] on a layer of AcOH [acetic acid] on each surface", "what_changes": "the surface"}, {"series": "Selective deposition: each precursor on a layer of AcOH [acetic acid] on bare Pt(111)", "what_changes": "the precursor"}, {"series": "Selective deposition: HfCl₄ [hafnium tetrachloride] on a layer of each inhibitor on bare Pt(111)", "what_changes": "the inhibitor"}], "method": {"slab": "The slab was cut from the bulk crystal, with 4 atomic layers. The lowest 2 are held at the bulk's places. Its pattern was then repeated in a wider cell. Learned potentials proposed the layer's packing. For this record DFT relaxed all but the 50 held atoms of the slab's 184 (Pt₁₀₀C₂₄H₃₆O₂₄), in a periodic cell of 13.88 by 13.88 Å at 120° (1.67 nm²) that is 30 Å high. Those atoms and that height are the full layer's.", "dft": "Plane-wave PAW DFT, with a cutoff of 570 eV (around which the plane waves fade out), a 2×2 mesh of k-points shifted from Γ by 0.5 and 0.5 of a step, Gaussian smearing of 0.2 eV and a dipole correction. Each gas is one molecule in a box, at the same cutoff. Structures were converged on r²SCAN+rVV10's own forces, to 0.05 eV/Å, or at worst 0.1, unless a doubt says otherwise, by our optimiser, in which a learned potential only chooses the next point. Each energy is then a single point with a search for lower electronic states, magnetic ones included. The values in optB88-vdW and rev-vdW-DF2 are such single points on r²SCAN+rVV10's structures, and not those methods' own minima or saddles.", "search": "The structures were proposed by the potential PET-MAD (PET-MAD-S 1.6, learned from r²SCAN without spin), with D3(BJ) added. For binding, the whole precursor was dropped on the layer from up to 30 starts, and the lowest were briefly annealed with the layer. A reaction's own start counts as bound too, unless the potential's way in to it has a hump that would hinder it. A lower start behind such a hump is noted, or listed as a reaction if it binds by over 1.8 eV. Each search's energies count from the lowest, in DFT, of a few forms of the layer alone, among them any lower one that it had itself made. These reactions were searched, unless a note says otherwise: the sort that is fastest on the clean face and up to two others, at the roomiest places that the layer leaves, and the likeliest of a few sorts of attack on the inhibitor. For each, the precursor was lowered into the layer from up to 30 starts, held with its bonds half made, and annealed. The lowest structures were climbed to saddles, or scanned along those bonds. Where the top was low, the precursor was also drawn back out by stages, to look for a higher point on its way in. DFT then converged the best path's top and its products, but didn't follow the path between them. A saddle has a negative curvature in DFT along the reacting bonds, and may have soft unstable motions besides. Where none was reached, the top is a structure that springs held, without the springs' energy, which can lie above or below the true saddle. Where the way in has a top too, the values are for the one whose free energy at 500 K is estimated to be higher, and each rate takes whichever is higher by its own method and temperature. One search or more was repeated with springs that keep the face's reacting atoms or the attacked inhibitor in place, as its first path had strayed. That can also bar a real path, such as one that pulls an atom out of the face. A second learned potential also annealed some of the best structures, and its structure is used where DFT found that clearly lower. A lower pose or path, or another reaction altogether, may exist.", "states": "All of these are r²SCAN+rVV10's, unless a key names another method. An atom's number is its place in the cell, and a bonded neighbour is any atom within about 1.3 times the sum of the covalent radii, which at a saddle can be a mere contact. Energies count from the surface before the step, with any arriving gas far away. The dipole is the whole cell's, and is positive where its positive end is on top. The room above a site is the mean distance to the inhibitors' nearest heavy atom from points 1.5, 3 and 4.5 Å above it, each counted up to 6 Å. Positions are those of the precursor and the atoms that hold it, with the vacuum along +z.", "rates": "Rates are by transition-state theory, from each named method's energies on r²SCAN+rVV10's structures, with a value for each temperature. The spread is the range of the methods' logarithms. rev-vdW-DF2 and optB88-vdW are close kin, so their agreement shows little. Gases are ideal, with their translation, rigid rotation, symmetry number and spin. Vibrations from the clean face are r²SCAN+rVV10's harmonic ones for the same sort of state without the inhibitor, so they leave out any entropy that crowding takes. Estimated vibrations come from a rule of ours, which turns a gas's rigid motions into soft vibrations and is fitted to calculated ones, so their prefactors are only typical ones. On 919 calculated states, most of them outside that fit, it misses the free energy's thermal part by 12% on average (about 13-fold in a rate at 280 °C), and by far more with bulky ligands, so it's shifted to match a like calculated state where there is one. Every site is taken to cover 0.2 nm², to match the calculated one, to ignore its neighbours and to trap each molecule that strikes it while it's empty. Desorption follows from that by detailed balance. “At once” marks a constant over kT/h, about 10¹³ s⁻¹, where this theory fails and no spread is given. A reaction's rate is how fast an unreacted site is converted for good, if that were its only reaction. A product can fall back until its by-product leaves, or until a further step uses it up, which is assumed to take a second. Only the time that a site spends unreacted is counted, so a rate can exceed that step's. The rate includes the wait for a molecule, so it can't exceed the collisions, and methods that all reach that limit may still differ on the barrier. Tunnelling, other conformers and a weakly bound molecule's free gliding are left out, so the spread isn't the whole error. These are single steps on an ideal face, and not rates of growth. An unbonded top on the way in has a loose molecule's estimate, plus 0.14 eV at 500 K, which is the mean excess of six such tops' own vibrations on oxides."}, "known_errors": ["This method's transition states missed our check against measurements: r²SCAN+rVV10 put 18 of 19, mostly of small molecules on silicon and metals, lower against the gas than experiments do, and was off by 0.38 eV on average (76% of their mean size, or 3.7 decades in a rate at 250 °C), and rev-vdW-DF2 by 0.30 eV (59%). A second check judged r²SCAN+rVV10's mean errors by pass marks that we fixed beforehand. Its measurements are mostly of small molecules, and its desorptions mostly of weakly bound ones, near 200 K. The 55 free-energy barriers to desorption from metals were 22% off, mostly too high, which passes, but is no better than guessing one value for all (rev-vdW-DF2 was 30% off, mostly too low, and misses). Without Au and Ag r²SCAN+rVV10's error is 32%, which would miss. The 31 on bare oxides and graphite were 18% off, which passes (rev-vdW-DF2 was 29% off, and misses). The 20 prefactors of desorption were 1.5 decades off, mostly too high, which only just passes, but is no better than guessing one value for all. The 16 free-energy barriers to a first reaction on metals were 26% off, mostly too low, which misses (rev-vdW-DF2 was 26% off, mostly too low, and misses). The 14 free-energy barriers to a layer's decomposition on metals were 51% off, mostly too high, which misses, and is no better than guessing one value for all (rev-vdW-DF2 was 50% off, and misses). The worst was four times too high, in a perfect layer that left its fragments no free site, and 3 more layers gave no value. The 10 chances that a precursor reacts at a collision were 4.2 decades off, too high in 8, which misses, and is no better than guessing one value for all (rev-vdW-DF2 was 4.0 decades off, too high in 8, and misses). About half of those references are our estimates from the dose that saturates a face, whereas the calculation is for its best site. The 12 chances that H₂ or CH₄ reacts at a collision with a metal were 1.6 decades off, too high in 12, which passes (rev-vdW-DF2 was 1.0 decades off, too high in 10, and passes). The 43 full layers' densities were 27% off, which misses. On metals the outcome was right for 42 of 43 molecules that react on heating, and 18 of 27 that leave whole, which misses. Another 5 of its slowest cases hadn't ended. No rate was checked for a precursor of Mo, Ru or Hf, on a native oxide, or for any precursor on a layer.", "The layer is one packing in a small periodic cell, on an ideal slab, and a missing molecule repeats in every cell. A real layer has a range of gaps, and boundaries and dirt, and can spread aside to make room. A co-reactant can also change it, as by hydrolysing a silane's remaining ligands. So these numbers don't say whether a real film grows. No barrier in a layer has been checked against a measurement.", "Forty cases on layers were searched again, from another seed and with twice the effort. In r²SCAN+rVV10, 76 bound states moved by 0.06 eV on average (5% of the binding), and three were lower by 0.2 to 0.9 eV. 126 reactions' tops moved by 0.15 eV (13% of their mean distance from the gas's level): 12 were lower by 0.2 to 1.3 eV, and 14 higher by 0.2 to 1.0. So the fastest rate at 250 °C moved over a hundredfold on 17 of 75 faces. Both searches share their potentials and their rules for sites, and can miss the same path.", "Outside the rates, energies are electronic ones, extrapolated to no smearing, with no zero-point, thermal or entropy terms and no spin–orbit coupling. They hold for this slab and coverage, and the slab's size wasn't varied for this case.", "These are calculated steps on ideal slabs, and no forecast of whether or where a film grows, even where the methods agree. A rule that we built on such steps called 22 of 50 published cases of selective deposition rightly (44%), where always saying “no selectivity” gets 25."], "on_the_full_layer": {"the_layer_alone": {"room_above_the_roomiest_site_Å": 2.3, "work_function_eV": 3.22, "dipole_e_Å": 2.46}, "binding": {"value": {"quantity": "adsorption energy of the whole precursor, which is negative where it binds", "eV": {"r²SCAN+rVV10": -0.36, "optB88-vdW": -0.43, "rev-vdW-DF2": -0.28}, "agreement": "The slab's 3 methods with dispersion agree on the sign, and span 0.15 eV, or 42% of r²SCAN+rVV10's value."}, "held_by": "no bond or hydrogen bond, going by distances", "shortest_distances_Å": {"its Hf to an inhibitor's C": 3.86}, "height_of_its_Hf_above_the_undisturbed_layer's_highest_heavy_atom_Å": 3.8, "bader_charge_of_the_bound_molecule_e": 0.0}, "reactions": [{"sort": "scission of its Hf–Cl bond", "equation": "HfCl₄ → HfCl₃* + Cl*"}, {"sort": "an attack at the O that anchors the inhibitor, with a ligand going to the face's Pt", "equation": "[C₂H₃O₂]* + HfCl₄ → Cl* + [C₂H₃O₂]HfCl₃*"}], "rates": {"celsius": [150, 250, 350], "gas_pressure_Pa": 10, "log10_collisions_with_a_site_per_second": [4.2, 4.1, 4.1], "the_whole_molecule": {"vibrations": "estimated", "entropy_of_adsorption_J_per_mol_K_at_250_C_and_1_bar": -164, "desorption": {"log10_rate_constant_per_second": {"r²SCAN+rVV10": ["at once", "at once", "at once"], "rev-vdW-DF2": ["at once", "at once", "at once"], "optB88-vdW": [12.7, "at once", "at once"]}}, "log10_share_of_sites_taken_if_it_did_not_react": {"r²SCAN+rVV10": [-9.4, -10.0, -10.4], "rev-vdW-DF2": [-10.3, -10.8, -11.1], "optB88-vdW": [-8.5, -9.3, -9.8], "spread": [1.8, 1.5, 1.3]}}, "reactions": [{"equation": "HfCl₄ → HfCl₃* + Cl*"}, {"equation": "[C₂H₃O₂]* + HfCl₄ → Cl* + [C₂H₃O₂]HfCl₃*, where the inhibitor's group is in square brackets", "note": "By r²SCAN+rVV10 at 250 °C its product mostly falls back, so its rate rests on the assumed further step, and would be higher if that is quicker.", "vibrations": "estimated", "over_its_transition_state_from_the_bound_molecule": {"log10_rate_constant_per_second": {"r²SCAN+rVV10": ["at once", "at once", "at once"], "rev-vdW-DF2": ["at once", "at once", "at once"], "optB88-vdW": ["at once", "at once", "at once"]}}, "log10_reverse_rate_constant_per_second": {"r²SCAN+rVV10": [-0.2, 2.2, 3.8], "rev-vdW-DF2": [0.0, 2.3, 3.9], "optB88-vdW": [1.2, 3.3, 4.7], "spread": [1.4, 1.1, 0.9]}, "log10_rate_of_first_reaching_its_product_per_site_per_second": {"r²SCAN+rVV10": [4.1, 3.9, 3.5], "rev-vdW-DF2": [3.7, 3.1, 2.6], "optB88-vdW": [4.2, 4.1, 3.9], "spread": [0.5, 1.0, 1.3]}, "log10_rate_per_site_per_second_if_it_were_the_only_reaction": {"r²SCAN+rVV10": [4.1, 2.2, -0.1], "rev-vdW-DF2": [3.5, 0.8, -1.3], "optB88-vdW": [4.1, 1.9, -0.4], "spread": [0.6, 1.4, 1.2]}}]}}, "on_the_layer_with_one_molecule_missing": {"the_layer_alone": {"room_above_the_roomiest_site_Å": 3.1, "work_function_eV": 3.29, "dipole_e_Å": 2.39}, "binding": {"value": {"quantity": "adsorption energy of the whole precursor, which is negative where it binds", "eV": {"r²SCAN+rVV10": -1.2, "optB88-vdW": -1.07, "rev-vdW-DF2": -0.75}, "agreement": "The slab's 3 methods with dispersion agree on the sign, and span 0.45 eV, or 37% of r²SCAN+rVV10's value."}, "held_by": "bonding of its Hf to an inhibitor's O and bonding of its Cl to the face's Pt", "shortest_distances_Å": {"its Cl to the face's Pt": 2.47, "its Hf to an inhibitor's O": 2.08}, "height_of_its_Hf_above_the_undisturbed_layer's_highest_heavy_atom_Å": 0.1, "bader_charge_of_the_bound_molecule_e": 0.01}, "reactions": [{"sort": "scission of its Hf–Cl bond", "equation": "HfCl₄ → HfCl₃* + Cl*"}], "not_searched": ["No further reaction was searched, since in the learned potential the precursor reacts freely with the face itself."], "rates": {"celsius": [150, 250, 350], "gas_pressure_Pa": 10, "log10_collisions_with_a_site_per_second": [4.2, 4.1, 4.1], "the_whole_molecule": {"vibrations": "estimated", "entropy_of_adsorption_J_per_mol_K_at_250_C_and_1_bar": -178, "desorption": {"log10_prefactor_per_second_at_250_C": 17.2, "arrhenius_activation_energy_eV_at_250_C": {"r²SCAN+rVV10": 1.14, "rev-vdW-DF2": 0.69, "optB88-vdW": 1.01}, "log10_rate_constant_per_second": {"r²SCAN+rVV10": [3.6, 6.2, 8.0], "rev-vdW-DF2": [8.9, 10.5, 11.6], "optB88-vdW": [5.2, 7.5, 9.0], "spread": [5.3, 4.3, 3.6]}}, "log10_share_of_sites_taken_if_it_did_not_react": {"r²SCAN+rVV10": [-0.1, -2.1, -3.9], "rev-vdW-DF2": [-4.8, -6.4, -7.5], "optB88-vdW": [-1.1, -3.4, -5.0], "spread": [4.7, 4.3, 3.6]}}, "reactions": [{"equation": "HfCl₄ → HfCl₃* + Cl*"}]}}, "run_times": ["annealing of the layer with the learned potential PET-MAD and D3(BJ), 2 runs (177 to 184 atoms): 490 to 640 s each on 16 vCPUs (Intel Xeon).", "search for the precursor's poses on the layer with the learned potential PET-MAD and D3(BJ), 2 runs (182 to 189 atoms): 777 to 1,149 s each on 16 vCPUs (AMD EPYC).", "search for the precursor's reaction in the layer with the learned potential PET-MAD and D3(BJ), 4 runs (182 to 189 atoms): 3,814 to 5,478 s each on 16 vCPUs (AMD EPYC, Intel Xeon).", "r²SCAN+rVV10 relaxation of a molecule in the DFT code, with the learned potential PET-MAD choosing the steps (5 atoms): 39 s on 8 vCPUs (AMD EPYC).", "r²SCAN+rVV10 single point of a molecule in the DFT code, with a search for lower electronic states (5 atoms): 42 s on 8 vCPUs (AMD EPYC).", "r²SCAN+rVV10 relaxation, with the learned potential PET-MAD choosing the steps, 15 runs (177 to 189 atoms): 133 to 2,808 s each on 16 vCPUs (AMD EPYC, Intel Xeon).", "anneals by molecular dynamics, and relaxations with a learned potential, and not DFT, 8 runs (182 to 189 atoms): 147 to 200 s each on one shared H100.", "a run of the DFT code that needed more memory, 22 runs (182 to 189 atoms): 346 to 4,665 s each on 16 vCPUs (AMD EPYC, Intel Xeon).", "r²SCAN+rVV10 single point, with a search for lower electronic states, 10 runs (182 to 189 atoms): 1,326 to 5,135 s each on 32 vCPUs (AMD EPYC, Intel Xeon).", "r²SCAN+rVV10 search for a saddle in the DFT code, with the learned potential PET-MAD choosing the steps, 4 runs (182 to 189 atoms): 715 to 2,504 s each on 16 vCPUs (AMD EPYC, Intel Xeon).", "r²SCAN+rVV10 held relaxation, with the learned potential PET-MAD choosing the steps (189 atoms): 392 s on 16 vCPUs (AMD EPYC).", "rev-vdW-DF2 single point, with a search for lower electronic states, 6 runs (177 to 189 atoms): 884 to 5,012 s each on 16 vCPUs (AMD EPYC, Intel Xeon).", "optB88-vdW single point, with a search for lower electronic states, 4 runs (177 to 184 atoms): 1,280 to 3,833 s each on 16 vCPUs (AMD EPYC, Intel Xeon).", "rev-vdW-DF2 single point of a molecule in the DFT code, with a search for lower electronic states (5 atoms): 55 s on 8 vCPUs (Intel Xeon).", "optB88-vdW single point of a molecule in the DFT code, with a search for lower electronic states (5 atoms): 61 s on 8 vCPUs (Intel Xeon).", "optB88-vdW single point, with a search for lower electronic states, 7 runs (182 to 189 atoms): 522 to 1,544 s each on 32 vCPUs (AMD EPYC, Intel Xeon).", "rev-vdW-DF2 single point, with a search for lower electronic states, 5 runs (182 to 189 atoms): 515 to 1,957 s each on 32 vCPUs (AMD EPYC, Intel Xeon).", "r²SCAN+rVV10 single point, with a search for lower electronic states (177 atoms): 7,325 s on 16 vCPUs (Intel Xeon)."]}